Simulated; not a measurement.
{"formula": "SrIn5Al", "space_group": "P4/mmm", "property": "optical response and colour of a metal", "method": {"name": "r²SCAN", "program": "dft", "known_error": "In our tests on 21 metals, its reflectance near 633 nm missed the measured one by 4 percentage points in the median, but by 19 to 28 in copper, TiN and AuAl₂, and in an earlier test by 38 in VN."}, "notes": ["The spectrum is that of independent particles, without local fields or spin–orbit coupling. The free electrons' damping isn't calculated, but taken as 0.1 eV. The transitions between bands are smeared by 0.1 eV, and their lifetimes, which would smooth peaks and dips, are left out.", "A reflectance is a flat surface's at normal incidence, and the colour is that of its mirror reflection in daylight. They and ε are means over polarisations. The film is free-standing and has that mean ε, and the sunlight is AM1.5G. The sphere is far smaller than the wavelength, and a value for a range is a mean over photon energy. The dip is the lowest clear local minimum from 390 to 750 nm, and its place is only rough.", "The lowest plasmon is taken as the first energy at which ε₁ rises through zero with an ε₂ under 2, or under 5 if that zero is sharp. The strongest peak of energy loss can lie far higher. Over 8 eV ε₁ often grazes zero, so the plasmon can be many eV wide, and another zero could have counted. Its energy hasn't been tested against measurement."], "structure": {"cell": {"a": 4.933, "c": 7.709}, "sites": [["Sr", "1a", 0, 0, 0], ["In", "1c", 0.5, 0.5, 0], ["In", "4i", 0, 0.5, 0.2982], ["Al", "1b", 0, 0, 0.5]], "relaxed_in": "r²SCAN", "starting_structure": "a calculated one from the Alexandria database"}, "values": {"unscreened_plasma_energy_of_free_electrons_eV": 6.33, "least_unscreened_plasma_energy_over_polarisations_eV": 6.12, "polarisation_of_plasmon_and_onset": "none, as they are those of the mean ε", "lowest_plasmon_eV": 11.3, "interband_onset_eV": null, "reflectance_percent": {"450 nm": 68, "550 nm": 73, "633 nm": 78, "650 nm": 78}, "permittivity_at_633_nm": {"ε1": -21, "ε2": 17}, "dip_in_reflectance": {"wavelength_nm": 440, "reflectance_percent": 68}, "interband_ε2": {"0.5 eV": 129, "0.75 eV": 56, "1 eV": 42, "1.25 eV": 36, "1.5 eV": 28, "2 eV": 16, "3 eV": 10, "5 eV": 3.1}, "plasmonic_quality_−ε1/ε2_at_633_nm": 1.2, "colour_CIELAB": {"L*": 89, "a*": 1, "b*": 4, "C*": 4}, "sunlight_absorbed_by_an_opaque_piece_percent": 21, "daylight_through_a_10_nm_film_percent": 23, "width_of_hyperbolic_range_eV": 0.0, "absorption_of_a_small_sphere_in_water_um2_per_um3": {"400 to 700 nm": 13, "700 to 1350 nm": 2.4}, "mean_interband_ε2_from_800_to_2500_nm": 50}, "ground_state": {"method": "r²SCAN", "program": "dft", "energy_above_hull_meV_per_atom": 85, "magnetic_order": "none"}, "notes_on_the_results": {"notes": ["The free electrons' plasma energy is 6.33 eV (6.4 across c and 6.1 along c). With the transitions between bands, the lowest plasmon lies at 11.30 eV, where the mean ε₁ rises through zero and ε₂, with the free electrons' part, is 0.19.", "The mean ε₂ of the transitions between bands is already over 1 at 0.3 eV, the lowest energy that is looked at, so no onset is given. A clear window, in which it stays under 1 just above the plasmon, is looked for only where the plasmon lies under 5 eV.", "At 633 nm, depending on the polarisation, it reflects 77% across c and 79% along c, a contrast of 2 points.", "The absorption of a small sphere of it in water has no strong, clear peak between 0.5 and 5 eV, but rises to 126 μm² per μm³ by 5 eV. The sphere's plasmon needs ε₁ near −3.5 and a small ε₂."]}, "run_times": {"this_property": ["r²SCAN single point with independent-particle optics (7 atoms, 384 k-points, 192-point k-mesh for the optics, 97 bands, k·p interpolation between the k-points): 40 s on 4 vCPUs (AMD EPYC)."]}}